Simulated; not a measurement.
{"formula": "CaCO3", "space_group": "R-3c", "property": "a first look at the mean thermal expansion and, from orthorhombic up, each axis's", "method": {"name": "quasi-harmonic phonons in a learned potential, starting from the crystal as relaxed in r²SCAN", "program": "the learned potential PET-MAD", "settings": {"potential": "PET-MAD"}, "run_in": "PET-MAD", "in_general": "The potential, not DFT, relaxes the crystal, whose phonons are calculated with it pulled and pushed. Grüneisen's relation gives the expansion, at the volume of 0 K. A potential's phonons can change erratically with strain. Which axis expands most is often wrong. The potential gives the forces and stresses. Our own scripts relax the crystal and take its compliance and force constants by finite differences, phonopy interpolates those, and the scripts sum over the modes."}, "structure": {"cell": {"a": 5.003, "c": 16.97}, "sites": [["Ca", "6b", 0, 0, 0], ["C", "6a", 0, 0, 0.25], ["O", "18e", 0.2571, 0, 0.25]], "relaxed_in": "r²SCAN", "starting_structure": "a measured one from the Crystallography Open Database"}, "values": {"mean_linear_thermal_expansion_at_300_K_by_a_learned_potential_in_10⁻⁶/K": null, "mean_linear_thermal_expansion_from_300_to_1000_K_by_a_learned_potential_in_10⁻⁶/K": null, "mean_Grüneisen_parameter_at_300_K_by_a_learned_potential": null, "thermal_pressure_coefficient_at_300_K_by_a_learned_potential_in_MPa/K": null, "Reuss_bulk_modulus_at_300_K_by_a_learned_potential_in_GPa": null, "heat_capacity_at_constant_pressure_at_300_K_by_a_learned_potential_in_J/(K·mol_of_atoms)": null, "thermal_expansion_along_a_at_300_K_by_a_learned_potential_in_10⁻⁶/K": null, "thermal_expansion_along_b_at_300_K_by_a_learned_potential_in_10⁻⁶/K": null, "thermal_expansion_along_c_at_300_K_by_a_learned_potential_in_10⁻⁶/K": null}, "notes_on_the_results": {"notes": ["Thermal expansion, quasi-harmonic to first order, in the learned potential PET-MAD, which learned r²SCAN. The potential itself relaxed the crystal, to 12.30 Å³ per atom, and every value here is for that structure, which DFT didn't relax. The expansion isn't settled, since some modes change so steeply with strain that the approximation fails by 300 K, as it does near a soft mode or in a very anharmonic crystal. Taken at face value it gives a mean linear coefficient of −6.4 × 10⁻⁶/K. The numbers that follow may be far off, and aren't counted as results. The phonons are on a dense mesh, with the crystal pulled and pushed a little. The axes are those of its cell in R-3c, with a = 5.00 and c = 17.06 Å. The values along them are very unsure: the length of our pulls alone can part two equivalent directions by 10 × 10⁻⁶/K, as it did when hcp Zr was treated as orthorhombic. It leaves out electrons, spins, defects, melting and other changes of phase, and any anharmonicity beyond the modes' shift with strain.", "At 300 K the mean linear coefficient is −6.4 × 10⁻⁶/K: 18.3 across c and −55.9 along c. The mean coefficient is −7.9 at 100 K and −7.1 at 200 K. By 400 K its length along an axis has changed by over 1.7%, beyond which this first-order theory isn't trusted. At face value, and if the crystal stays solid, it gives an average of −5.6 from 300 to 1000 K, which isn't counted as a result. The modes and the stiffness are kept as at 0 K, so a real crystal's coefficient usually rises further when hot.", "At 300 K the coefficient is the mean Grüneisen parameter, −0.68, times the heat capacity, 2.15 J/(K cm³), over three times the bulk modulus, 76.2 GPa by Reuss's bound, all at the volume that zero-point motion gives at 0 K. The first two multiply to the thermal pressure coefficient, by which the pressure rises at fixed volume: −1.46 MPa/K.", "The lowest third of the modes, at 143 cm⁻¹ on average and with 62% of their kinetic energy on O, have a Grüneisen parameter of −2.55, and add −12.0 × 10⁻⁶/K to the mean coefficient. For the middle third (367 cm⁻¹, 64% on O) those are 1.45 and 5.5, and for the highest (1095 cm⁻¹, 54% on O) 0.09 and 0.1.", "Modes with a negative Grüneisen parameter, which stiffen as the crystal swells, take 12.2 × 10⁻⁶/K from the mean coefficient, which is more than the rest adds. They lie at 120 cm⁻¹ on average, with 65% of their kinetic energy on O.", "If the cell were held, the thermal pressure would grow by 0.77 across c and −2.89 along c, in MPa/K. The compliances that turn that into strain, at the volume of 0 K, are S₁₁ + S₁₂ = 7.04, S₁₃ = −4.48 and S₃₃ = 17.0 per TPa.", "Zero-point motion changes the static crystal's volume by +0.33%, and warming to 300 K by a further −0.56%. That takes the bulk modulus from the static crystal's 79.1 GPa to 75.2. The heat capacity at 300 K is 16.0 J/(K·mol of atoms) at constant volume, and 16.1 at constant pressure."]}, "run_times": {"this_calculation": ["The learned potential PET-MAD, relaxation (10 atoms): 19 s on 4 vCPUs (Intel Xeon).", "The learned potential PET-MAD, relaxation, and quasi-harmonic phonons in supercells (10-atom unit cell): 78 s on 4 vCPUs (Intel Xeon).", "Together these used 6.5 vCPU-minutes."]}}